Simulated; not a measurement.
{"formula": "C13H13BrN2O3", "space_group": "P-1", "property": "effective masses", "method": {"name": "r²SCAN+rVV10 without spin–orbit coupling or phonons, as the bare bands' conductivity masses, averaged over each edge's carriers at 300 K", "program": "The DFT code and BoltzTraP2 26.3.1"}, "notes": ["A carrier's mass is the harmonic mean over directions.", "The distance to the next band is the least at one k-point, among the states within 0.1 eV of the edge.", "A density-of-states mass gives the effective density of states at 300 K, and can lie under the conductivity mass where a band isn't parabolic.", "Values are capped at 50 mₑ. A heavier mass is only rough, and the interpolation's noise can make it far too light.", "Coordinates of k are in the reciprocal axes of the conventional cell.", "The remaining notes are on the crystal's structure and ground state.", "In a crystal of molecules, the gap in r²SCAN+rVV10 was typically 35 to 45% narrower than by G₀W₀ in our tests."], "caution": "Some of these results are doubtful; see the notes after them.", "structure": {"cell": {"a": 8.25, "b": 8.645, "c": 10.041, "alpha": 100.05, "beta": 106.03, "gamma": 109.21}, "sites": [["C", "2i", 0.0245, 0.3118, 0.1073], ["C", "2i", 0.1315, 0.6415, 0.9305], ["C", "2i", 0.1863, 0.5502, 0.832], ["C", "2i", 0.191, 0.4213, 0.6098], ["C", "2i", 0.1978, 0.1781, 0.022], ["C", "2i", 0.2258, 0.09, 0.4237], ["C", "2i", 0.2272, 0.0004, 0.526], ["C", "2i", 0.2608, 0.6724, 0.0667], ["C", "2i", 0.2747, 0.7617, 0.2129], ["C", "2i", 0.3828, 0.2294, 0.4415], ["C", "2i", 0.3869, 0.0525, 0.6455], ["C", "2i", 0.4526, 0.8094, 0.3344], ["C", "2i", 0.4586, 0.7217, 0.4388], ["H", "2i", 0.1011, 0.0524, 0.3308], ["H", "2i", 0.1096, 0.3894, 0.4957], ["H", "2i", 0.1063, 0.8913, 0.5137], ["H", "2i", 0.162, 0.681, 0.2395], ["H", "2i", 0.1766, 0.0869, 0.0846], ["H", "2i", 0.1986, 0.3073, 0.639], ["H", "2i", 0.1976, 0.1173, 0.9175], ["H", "2i", 0.2496, 0.8767, 0.2052], ["H", "2i", 0.3282, 0.2872, 0.0826], ["H", "2i", 0.3303, 0.5141, 0.6345], ["H", "2i", 0.3346, 0.6138, 0.4238], ["H", "2i", 0.3789, 0.2995, 0.3621], ["H", "2i", 0.4876, 0.5967, 0.114], ["O", "2i", 0.048, 0.2325, 0.99], ["O", "2i", 0.1006, 0.4948, 0.689], ["O", "2i", 0.1263, 0.3399, 0.2306], ["N", "2i", 0.3348, 0.5263, 0.8993], ["N", "2i", 0.3763, 0.6026, 0.0427], ["Br", "2i", 0.3834, 0.9266, 0.7836]], "relaxed_in": "r²SCAN+rVV10", "starting_structure": "a measured one from the Crystallography Open Database"}, "values": {"electron_mass_mₑ": 6.6, "electron_masses_by_direction_mₑ": {"at 6° from [101]": 3.4, "normal to the ac plane": 7.4, "at 6° from [10−1]": 33}, "electron_density_of_states_mass_mₑ": 7.3, "effective_density_of_conduction_states_at_300_K_per_cm3": 4.9e+20, "conduction_bottom_at": "zone-boundary point k = (−0.5, 0.5, 0.5)", "distance_to_the_next_conduction_band_eV": 0.01, "hole_mass_mₑ": "over 50", "hole_masses_by_direction_mₑ": {"at 16° from [1−11]": "over 50", "at 27° from [111]": "over 50", "at 20° from c": "over 50"}, "hole_density_of_states_mass_mₑ": 18, "effective_density_of_valence_states_at_300_K_per_cm3": 1.9e+21, "valence_top_at": "near k = (0.29, −0.36, 0.33)", "distance_to_the_next_valence_band_eV": 0.04}, "ground_state": {"method": "r²SCAN+rVV10", "program": "dft", "energy_above_hull_meV_per_atom": 273, "magnetic_order": "none"}, "notes_on_the_results": {"notes": ["The valence band comes within 0.02 eV of its top at the zone-boundary point k = (−0.5, 0.5, 0.5) too.", "Holes, whose edge lies at a point near k = (0.29, −0.36, 0.33): 65 mₑ at 16° from [1−11], 89 at 27° from [111] and 130 at 20° from c, with a harmonic mean of 88. Their band comes within 0.02 eV of that edge at the zone-boundary point k = (−0.5, 0.5, 0.5), where the gap counts as direct. Their density-of-states mass, with all bands and valleys, is 18.1 mₑ. At the edge's own wavevector, the next band lies 0.10 eV lower. Among the states within 0.1 eV of the edge, that vertical distance falls to about 0.04 eV.", "HSE06 puts the valence top at Γ, so the holes' masses may differ from these."], "on_the_method": {"known_error": "We have no test on crystals of molecules or on bands as narrow as its electrons' and holes', whose masses depend strongly on the functional, and whose real carriers often hop as small polarons."}}, "run_times": {"this_property": ["r²SCAN+rVV10 single point with band energies, 6 runs (64 atoms, 18 k-points): from 13 s (bands at 1 k-point) to 74 s (bands at 302 k-points) on 16 vCPUs, summing to 4.8 min.", "BoltzTraP2, band interpolation and Boltzmann transport (64 atoms, 10 bands, 476 irreducible k-points): 7 s on 4 vCPUs (AMD EPYC).", "Together these used 77 vCPU-minutes."]}}